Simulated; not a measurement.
{"step": "CH3CCHC(CH2)O* → CH3CCHCCH2* + O*", "face": "NiSi(111)", "about": "Part of a network of reactions for the thermal atomic layer deposition of NiSi on itself. The slab was cut from the crystal at rev-vdW-DF2's lattice (a = 5.156, b = 3.364, c = 5.600 Å), and is 8.2 Å thick, with its lowest 57% of atoms held and Ni and Si outermost. In rev-vdW-DF2 it had the lowest surface energy, by only 1 to 3%, of 39 endings of 9 low-index faces that aren't polar, each in its smallest cell, at chemical potentials midway between those of the film's equilibria with its two neighbouring solids. In rev-vdW-DF2's tests of this slab with Cl, CO and an adatom, a finer k-mesh than the energies' moved an energy of adsorption by up to 0.01 eV (0.8%), a wider cell (where the site was the same) by 0.009 eV (0.7%), and more held layers by 0.03 eV (2.3%), where the percentages are of those energies' mean size.", "method": "Plane-wave PAW DFT in our DFT code. rev-vdW-DF2 made the structures and vibrations, from starts that learned potentials proposed, and r²SCAN+rVV10, optB88-vdW and RPBE are single points on those structures. optB88-vdW is close kin to rev-vdW-DF2, so their agreement shows little, and RPBE has no dispersion, so it binds large fragments too weakly. A star marks what is adsorbed. Each fragment is alone in its cell on a clean face, where a film that grows is crowded and rough. Energies are electronic, with no zero-point energy unless they say so. The slab is Ni42Si48, with its lowest 51 atoms held, in a cell of 1.16 nm² by 25 Å, with a dipole correction. Its k-mesh is 2×2 shifted for structures and 3×3 shifted for energies, which are extrapolated from a Gaussian smearing of 0.2 eV. Each energy had a search for lower electronic states. rev-vdW-DF2's also tested for a magnet, and the other methods have spin only where it found one. Wavenumbers are with the slab held still, so by the reduced mass the stretch of a bond to one of its atoms is too low, by up to about half where that atom is much the lighter. Reactants and products are each at their lowest found, and apart, from runs that aren't among those timed here. Atoms count as bonded within 1.22 times the sum of their covalent radii plus 0.1 Å, and hollows of different stacking aren't told apart.", "search": "The learned potential PET-MAD began 18 scans and 40 guesses with the bonds half made, and refined the lowest, which it also tried at 24 other places. Another learned potential climbed from 32 copies of the lowest tops. DFT tried 4 of the lowest paths, and a lower one may exist. Moves between sites and conformers are taken to be faster than the step. One calculator jumped between all these structures, which is the likely cause of any warning on its trajectory's energy.", "known_errors": ["Against 15 barriers of small molecules on Ru, Rh, Ir and NiAl, derived from measurements (three are those of functionals that match molecular beams, one of them RPBE), the mean absolute error was 0.41 eV (46% of the mean size) in rev-vdW-DF2, 0.50 (55%) in r²SCAN+rVV10, 0.35 (39%) in optB88-vdW and 0.16 (18%) in RPBE. On average rev-vdW-DF2 put the 7 from the gas 0.56 eV (77%) too low, the 5 splittings on the surface 0.29 eV (31%) too low and the 3 recombinations 0.28 eV (22%) too high. In rev-vdW-DF2, 29 differences between them of over 0.2 eV (0.87 on average) were 58% off, and 86% had the right sign. So rev-vdW-DF2 missed our pass mark (0.2 eV and 25%, with differences under 50% off and 85% right in sign). RPBE met it. Trends between faces are barely tested. No measured case had a halogen, a precursor or a large ligand, or was on Mo or a silicide.", "A random 162 steps were searched again on PET-MAD alone, about three times as hard and from another seed. In rev-vdW-DF2 its top was over 0.1 eV lower (about 14% of a typical barrier) in 24, and that much higher in 11. Only 10 of the lower ones were converged saddles that lead to the products, and those were at most 0.5 eV lower.", "As a test of the program alone, VASP made r²SCAN+rVV10 single points on the same structures for 1099 steps of smaller fragments without spin. Its barriers differed from our DFT code's by a mean 0.004 eV (0.6% of their mean size), and by at most 0.03."], "outcome": "The top is a saddle that was converged on DFT's forces, with a negative curvature along its mode. DFT relaxations from its two sides gave the structures before and after it. Those could stop at 0.05 eV/Å, so either may be a shelf and no true minimum.", "top_above_the_reactants_eV": {"rev-vdW-DF2": 1.13, "r²SCAN+rVV10": 1.21, "optB88-vdW": 1.05, "RPBE": 0.94, "range": "0.27 eV, 25% of their mean size (0.16 eV without RPBE)"}, "reaction_energy_eV": {"rev-vdW-DF2": -1.31, "r²SCAN+rVV10": -1.45, "optB88-vdW": -1.34, "RPBE": -1.36, "range": "0.14 eV, 10% of their mean size (0.14 eV without RPBE)", "signs": "agree"}, "rates": {"about": "By transition-state theory, at kT/h over the highest in free energy of the top and the two sides, with no tunnelling, diffusion or count of equivalent paths. Where two fragments meet, a constant is per site, and is to be multiplied by both coverages. The adsorbate's atoms vibrate harmonically on a rigid slab, with imaginary modes and those under 50 cm⁻¹ raised to that, which understates the entropy of what is loosely bound.", "°C": [200, 300, 400], "forward": {"rev-vdW-DF2_zero_point_change_to_the_top_eV": -0.08, "rev-vdW-DF2_prefactor_over_the_top_at_300_°C_per_s": "3.2e+13", "log10_rate_constant_per_s": {"rev-vdW-DF2": [2.2, 4.2, 5.7], "r²SCAN+rVV10": [1.4, 3.5, 5.1], "optB88-vdW": [3.1, 5.0, 6.3], "RPBE": [4.2, 5.9, 7.1], "range": [2.8, 2.4, 2.0], "range_without_RPBE": [1.7, 1.5, 1.2]}}, "backward": {"rev-vdW-DF2_zero_point_change_to_the_top_eV": -0.04, "rev-vdW-DF2_prefactor_over_the_top_at_300_°C_per_s": "2.4e+13", "log10_rate_constant_per_s": {"rev-vdW-DF2": [-12.3, -7.8, -4.6], "r²SCAN+rVV10": [-14.7, -9.7, -6.3], "optB88-vdW": [-11.7, -7.3, -4.1], "RPBE": [-10.8, -6.6, -3.5], "range": [3.9, 3.1, 2.8], "range_without_RPBE": [3.0, 2.4, 2.2]}}}, "in_rev-vdW-DF2": {"apart": {"CH3CCHC(CH2)O*": "C to 1 Si (×2); O to 1 Si; C to 1 Ni and 1 Si", "CH3CCHCCH2*": "C to 1 Si; C to 1 Ni and 1 Si (×2); C to 1 Ni", "O*": "O to 2 Si"}, "along_the_path": {"before": {"eV_against_the_top_on_the_structures_mesh": -0.74, "parting_C4–O5_Å": 1.46, "bonded": "C to 1 Si (×2); O to 1 Si; C to 1 Ni"}, "top": {"eV_against_the_top_on_the_structures_mesh": 0.0, "parting_C4–O5_Å": 2.3, "bonded": "C to 1 Si (×2); O to 1 Si; C to 1 Ni"}, "after": {"eV_against_the_top_on_the_structures_mesh": -0.97, "parting_C4–O5_Å": 3.5, "bonded": "C to 1 Si; C to 1 Ni and 1 Si (×2); O to 1 Si; C to 1 Ni"}}, "at_the_top": {"bonds_to_the_slab_Å": {"C1–Si(s)": [1.94], "C4–Si(s)": [1.9], "O5–Si(s)": [1.59], "C8–Ni(s)": [1.94]}, "own_bonds_Å": {"C1–C4": 1.49, "C4–C6": 1.41, "C6–C8": 1.39, "C8–C9": 1.5}, "bader_charge_e": -2.43, "bader_charges_e": {"C1": -0.6, "C4": -0.54, "O5": -1.32, "C6": 0.01, "C8": -0.17, "C9": 0.01}, "work_function_eV": {"clean": 4.92, "with_it": 4.6}, "d_band_centre_of_the_bonded_atoms_when_clean_eV": -2.02, "largest_move_of_a_slab_atom_Å": 0.48, "wavenumbers_cm-1": "194i 80 134 151 169 191 247 276 354 396 432 484 545 617 642 774 819 950 974 1004 1036 1072 1105 1204 1309 1329 1337 1392 1404 1433 2899 2913 2950 2976 2981 2993", "structure_Å": "C1 0.00 0.00 1.53; H2 0.79 0.02 2.30; H3 -0.78 -0.71 1.85; C4 -0.60 1.35 1.34; O5 1.50 2.27 1.55; C6 -1.34 2.09 2.28; H7 -1.24 1.87 3.35; C8 -2.24 3.06 1.86; C9 -3.05 3.77 2.90; H10 -4.13 3.74 2.67; H11 -2.89 3.37 3.92; H12 -2.77 4.84 2.91; Si(s) 0.77 -0.57 -0.16; Si(s) -0.94 1.92 -0.44; Si(s) 2.13 2.39 0.10; Ni(s) -2.56 3.46 -0.01"}}, "run_times": ["a search for a fragment's poses with the learned potential PET-MAD (102 atoms): 1,094 s on 16 vCPUs (AMD EPYC).", "a search for a step's saddles with the learned potential PET-MAD (102 atoms): 1,218 s on 16 vCPUs (AMD EPYC).", "rev-vdW-DF2 search for a saddle and its ends in our DFT code, with the learned potential PET-MAD choosing the steps, 2 runs (102 atoms): 988 to 1,598 s each on 16 vCPUs (AMD EPYC, Intel Xeon).", "rev-vdW-DF2 relaxation of a slab in our DFT code (90 atoms): 40 s on 16 vCPUs (AMD EPYC).", "rev-vdW-DF2 single point on a slab in our DFT code, with a search for lower electronic states, 3 runs (90 to 102 atoms): 27 to 255 s each on 16 vCPUs (AMD EPYC).", "r²SCAN+rVV10 single point on a slab in our DFT code, with a search for lower electronic states, 2 runs (90 to 102 atoms): 126 to 212 s each on 16 vCPUs (AMD EPYC).", "optB88-vdW single point on a slab in our DFT code, with a search for lower electronic states, 2 runs (90 to 102 atoms): 44 to 61 s each on 16 vCPUs (AMD EPYC).", "RPBE single point on a slab in our DFT code, with a search for lower electronic states, 2 runs (90 to 102 atoms): 29 to 41 s each on 16 vCPUs (AMD EPYC).", "searches for saddles and their ends with a learned potential, and not DFT (102 atoms): 22 s on one shared H100.", "rev-vdW-DF2 force constants of an adsorbate by finite differences in our DFT code, 2 runs (102 atoms): 493 to 824 s each on 16 vCPUs (AMD EPYC)."]}